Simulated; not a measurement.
{"formula": "GdNiZn", "space_group": "P-62m", "property": "electric field gradients and quadrupole couplings", "method": {"name": "r²SCAN", "program": "our DFT code", "known_error": "In our tests on 74 crystals, none a known magnet or with a U, 83 quadrupole couplings lay typically 10% from the measured ones, but small ones can be far off, and in four salts with nearly degenerate d orbitals Fe's Mössbauer splittings were mostly 1.6 to 3 times too large."}, "notes": ["The gradients are for atoms at rest. Vzz is the tensor's principal value of largest size. A coupling is the size of eQVzz/h, for the isotope's tabulated quadrupole moment Q (Stone, IAEA, INDC(NDS)-0833, 2021). A site's number counts its element's sites in the structure's order.", "Spin–orbit coupling is left out, which can move the gradients at and beside Gd. In our tests it moved some heavy elements' by next to nothing, and Bi's in Bi₂Se₃ by over half.", "The gradient at Gd is less sure than the known error says: in our tests on three metals, Gd's was 0.4 to 1.6 times the measured one.", "The remaining notes are on the crystal's structure and ground state.", "r²SCAN can choose the wrong magnetic order in a metal."], "caution": "Some of these results are doubtful; see the notes after them.", "values": {"sites": {"Gd": {"Vzz_1e21_V_per_m2": 4.36, "asymmetry": 0.1, "isotope": "155Gd", "quadrupole_coupling_size_MHz": 134, "highest_NQR_line_MHz": 67.1}, "Ni1": {"Vzz_1e21_V_per_m2": 0.74, "asymmetry": 0.56, "isotope": "61Ni", "quadrupole_coupling_size_MHz": 2.89, "highest_NQR_line_MHz": 1.52}, "Ni2": {"Vzz_1e21_V_per_m2": 6.24, "asymmetry": 0.06, "isotope": "61Ni", "quadrupole_coupling_size_MHz": 24.4, "highest_NQR_line_MHz": 12.2}, "Zn": {"Vzz_1e21_V_per_m2": 1.74, "asymmetry": 0.92, "Vzz_axis": "at right angles to c", "isotope": "67Zn", "quadrupole_coupling_size_MHz": 5.14, "highest_NQR_line_MHz": 1.38}}}, "structure": {"cell": {"a": 7.026, "c": 3.762}, "sites": [["Gd", "3f", 0.4125, 0, 0], ["Ni", "1a", 0, 0, 0], ["Ni", "2d", "1/3", "2/3", 0.5], ["Zn", "3g", 0.7632, 0, 0.5]], "relaxed_in": "r²SCAN", "starting_structure": "a calculated one from the Open Quantum Materials Database"}, "ground_state": {"method": "r²SCAN", "program": "our DFT code", "energy_above_hull_meV_per_atom": 6, "magnetic_order": "antiferromagnetic", "kind_of_order_is_decided_in_this_method": false}, "notes_on_the_results": {"notes": ["The gradient at Ni1 and Ni2 is less sure than the known error says. In our repeats of gradients over 0.3 × 10²¹ V/m² that passed our other checks, our DFT code's and VASP's sizes differed by over a quarter at 17 of 48 sites of Ni and 12 of 44 of Ir, against 4% of all others.", "At Gd, Ni1 and Ni2, a coarser mesh of k-points may change the gradient by up to a quarter, or by 0.04 × 10²¹ V/m² where it is small.", "The gradients are those of the magnetic state, whose order, uneven filling of the orbitals or slight distortion can give a site a gradient or an asymmetry that the structure's symmetry forbids. Where it makes a site's atoms differ, the largest is given. Vzz runs from +3.45 to +4.36 at Gd. An NQR line leaves out the hyperfine field of that order, which would split it.", "Where the asymmetry is near 1, Vzz's sign and axis say little.", "The remaining notes are on the crystal's structure and ground state.", "The magnetic order is undecided, since the lowest states are too close to rank with confidence."]}, "run_times": {"this_property": ["Our DFT code, r²SCAN single point with electric field gradients, 2 runs (18 atoms, spin-polarised): 93 s (300 k-points) and 2.5 min (600 k-points) on 16 vCPUs (AMD EPYC)."]}}